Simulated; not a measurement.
{"subject": "Diffusion of one Nb adatom on Ta(110)", "series": ["Adatoms on Ta(110), in which the adatom changes", "Nb adatoms on metals' bcc (110) faces, in which the substrate's metal changes"], "substrate": "The cell has Ta₆₄ and one adatom, in 11.41 × 11.41 Å at 109°, and is 22.5 Å high. It was cut from the bcc crystal (a = 3.294 Å in r²SCAN+rVV10), with close-packed rows along x, and its lowest 32 atoms are held. The clean slab was relaxed in each semilocal method, also from one random shake, which found nothing lower by over 0.02 eV. No other reconstruction was tried, whatever the real face does.", "method": {"r²SCAN+rVV10": "Plane-wave PAW in the DFT code, with a cutoff of 450 eV (the middle of a smooth one), 3 × 3 k-points centred on Γ, Gaussian smearing of 0.15 eV extrapolated to zero, and a dipole correction. Spin is collinear, with a free moment. Each site and saddle is converged to 0.03 eV/Å on DFT's own forces, and each saddle's DFT curvature along its path is negative or nearly zero, unless a doubt says otherwise. Forces had an SCF tolerance of 1e-6 eV an atom, which is looser than the default. Each energy had the default, and the program's search for lower electronic states.", "PBEsol": "Converged in the same way at its own lattice constant (-0.4%), with a cutoff of 420 eV. Its points began at r²SCAN+rVV10's, and it had no search of its own for other sites or paths.", "RPBE": "Converged in the same way at its own lattice constant (+1.4%), with a cutoff of 420 eV. Its points began at r²SCAN+rVV10's, and it had no search of its own for other sites or paths.", "search": "The learned potential PET-MAD-S v1.6.0 and then PET-OMat-S v1.0.0, corrected to this case's 13 r²SCAN+rVV10 points, proposed the structures. From 6 unlike places it found 1 site and traced 2 paths between sites, and 2 exchanges with one surface atom, of which DFT followed the lowest if it came within about 0.6 eV of the hops. Every energy here is DFT's, but which sites a saddle joins, and the stability of each point in other directions, rest on that corrected potential. An exchange that DFT didn't follow can still end far below the adatom's lowest site.", "left_out": "The energies have no zero-point or thermal part, and no spin–orbit coupling. The cell is neutral, and the surface has no defects but those named."}, "known_errors": ["Against 87 measured barriers on flat faces, mostly of metals, r²SCAN+rVV10's median error is 26% (0.08 eV), more often too high than too low, which misses our mark of 20%. Between cases that share an adatom or a substrate and differ by over 0.1 eV, it has the right order in 169 of 186 pairs, with a mean error of 47% of the mean difference. The measurements have errors too, and those of different laboratories sometimes differ severalfold. On the 67 that all three have, the median errors are 25% in r²SCAN+rVV10, 26% in PBEsol and 19% in RPBE.", "Against 26 measured adsorption energies of metal atoms, nearly all on metals, r²SCAN+rVV10's median error is 26% (0.53 eV; always guessing the measured median gives 15%), and it binds too strongly in 21. That misses our mark of 10%.", "A harder search from other starts, begun on another potential, was made for 24 random cases of this sort. It changed none of 31 barriers by over 0.03 eV, and 2 more had a value in only one of the searches. Rearranged structures are only met by chance, and it met one over 0.1 eV below the usual search's lowest in 1 of those cases. In one its lowest site was 1.6 eV (20%) higher.", "In 15 random cases on flat metals, two more layers with a finer k-mesh and more vacuum changed barriers by a mean of 0.01 eV (2% of their mean size) and at most 0.03 eV, and adsorption energies by a mean of 0.04 eV (1% or less of their mean size) and at most 0.14 eV. In 1 case the larger cell gave no barrier. In one more the two cells' lowest sites were unlike structures, 2.8 eV apart.", "In 11 random cases on flat metals, a wider cell changed barriers by a mean of 0.01 eV (3% of their mean size) and at most 0.07 eV, and adsorption energies by a mean of 0.04 eV (1% of their mean size) and at most 0.11 eV. In one more the two cells' lowest sites were unlike structures, 1.1 eV apart."], "meanings": "An adsorption energy is from the clean slab and the free atom, and is negative where the atom binds. A barrier for hopping is the highest saddle on the lowest route that was found from the adatom's lowest site to a copy of it, less that site's energy. A structure counts as rearranged, and not as a site, if an atom of the slab has left its place, or if the adatom lies over 2 Å below where it would touch the slab from above (by covalent radii).", "energies_eV": {"barrier for hopping, in the easiest direction": {"r²SCAN+rVV10": 0.414, "PBEsol": 0.443, "RPBE": 0.455}, "adsorption energy": {"r²SCAN+rVV10": -5.845, "PBEsol": -6.549, "RPBE": -5.47}}, "agreement_between_methods": ["The barrier for hopping spans 0.041 eV among these 3 methods, or 9% of their mean size.", "The adsorption energy spans 1.079 eV among these 3 methods, or 18% of their mean size.", "They agree on the sign of each energy that more than one of them gives."], "rates_per_second": {"about": "At 25, 100, 250 and 400 °C, for crossing one copy of that saddle from the site that its barrier counts from, by transition-state theory with no tunnelling or recrossing. Every method takes r²SCAN+rVV10's prefactors, which treat the adatom alone, on a held slab, as a quantum harmonic oscillator. The prefactors haven't been checked against measurements, and an error of 0.1 eV in a barrier changes a rate 49-fold at 25 °C and 5.6-fold at 400 °C.", "hopping, in the easiest direction": {"prefactor": "2.4e12, 2.4e12, 2.4e12, 2.4e12 (from vibrations of 2.0, 3.3 and 5.6 THz at the site, and 2.8 and 5.4 THz across the saddle)", "r²SCAN+rVV10": "2.4e5, 6.1e6, 2.5e8, 1.9e9", "PBEsol": "7.8e4, 2.5e6, 1.3e8, 1.2e9", "RPBE": "4.9e4, 1.7e6, 9.9e7, 9.4e8", "fastest_over_slowest": "4.9, 3.6, 2.5, 2"}}, "routes_in_r²SCAN+rVV10": {"barrier for hopping, in the easiest direction": "Routes of this height span the whole plane. On the corrected potential one of them has 1 move, of 2.9 Å, and advances by (2.9, 0.0) Å."}, "sites_and_saddles_in_r²SCAN+rVV10": {"lowest site": {"place": "a long bridge (the lattice's own site)", "nearest_neighbours_A": "1 Ta at 2.58, 1 Ta at 2.59, 2 Ta at 2.93", "height_over_the_clean_slab's_outermost_atom_A": 1.87, "most_displaced_atom_of_the_slab": "Ta, by 0.09 Å", "adatom's_Bader_charge_e": -0.07, "adatom's_Hirshfeld_moment_muB": 1.18, "cell's_moment_muB": 0.94, "change_in_the_work_function_eV": -0.53, "atoms_around_the_adatom_A": "Nb 0.00 0.00 0.00; Ta -0.99 -1.40 -1.94; Ta 0.99 1.40 -1.94; Ta -1.90 1.34 -1.79; Ta 1.90 -1.34 -1.79; Ta 0.00 0.00 -4.16"}, "saddle of the hop": {"energy_over_the_lowest_site_eV": 0.414, "place": "a short bridge", "nearest_neighbours_A": "2 Ta at 2.54", "height_over_the_clean_slab's_outermost_atom_A": 1.97, "most_displaced_atom_of_the_slab": "Ta, by 0.15 Å", "adatom's_Bader_charge_e": -0.01, "adatom's_Hirshfeld_moment_muB": 1.56, "cell's_moment_muB": 0.95, "change_in_the_work_function_eV": -0.56, "adatom's_rough_share_of_the_motion_along_the_path": 0.92, "atoms_around_the_adatom_A": "Nb 0.00 0.00 0.00; Ta -0.53 1.42 -2.04; Ta 0.54 -1.42 -2.04; Ta -2.28 -1.26 -1.88; Ta 2.29 1.26 -1.88; Ta -3.39 1.36 -1.93; Ta 3.40 -1.36 -1.93"}}, "clean_surface": {"work_function_eV": {"r²SCAN+rVV10": 4.99, "PBEsol": 4.88, "RPBE": 4.65}, "top_layer's_d_band_centre_from_the_Fermi_level_eV": {"r²SCAN+rVV10": {"Ta": 1.23}}}, "free_atom": {"moment_muB": {"r²SCAN+rVV10": 5.0, "PBEsol": 5.0, "RPBE": 5.0}, "has_fractional_occupations_in": ["PBEsol"]}, "notes_on_the_results": {"doubts": ["The methods give the adatom unlike spins at its lowest site, with 1.2 μB in r²SCAN+rVV10, 0.0 μB in PBEsol and 0.8 μB in RPBE."]}, "run_times": ["r²SCAN+rVV10 relaxation of a bulk metal in the DFT code (1 atoms): 12 s on 8 vCPUs (AMD EPYC).", "r²SCAN+rVV10 relaxation of a clean slab (64 atoms): 846 s on 16 vCPUs (AMD EPYC).", "search for sites and paths on the learned potential PET-MAD-S v1.6.0 (65 atoms): 107 s on 8 vCPUs (AMD EPYC).", "r²SCAN+rVV10 single points that steer the search in the DFT code, 4 runs (65 atoms): 422 to 2,092 s each on 16 vCPUs (AMD EPYC, Intel Xeon).", "search for sites and paths on the learned potential PET-OMat-S v1.0.0, corrected to the DFT points so far, 3 runs (65 atoms): 107 to 263 s each on 8 vCPUs (AMD EPYC, Intel Xeon).", "r²SCAN+rVV10 points that settle a minimum, and its search for lower states, in the DFT code (65 atoms): 1,498 s on 16 vCPUs (Intel Xeon).", "r²SCAN+rVV10 points that settle a saddle, and its search for lower states, in the DFT code (65 atoms): 2,734 s on 16 vCPUs (Intel Xeon).", "r²SCAN+rVV10 single point of a clean slab, with the search for lower states, in the DFT code (64 atoms): 767 s on 16 vCPUs (AMD EPYC).", "r²SCAN+rVV10 states of a free atom in the DFT code (1 atoms): 89 s on 8 vCPUs (AMD EPYC).", "r²SCAN+rVV10 single points for the adatom's vibrations in the DFT code, 2 runs (65 atoms): 1,227 to 1,314 s each on 16 vCPUs (AMD EPYC).", "PBEsol relaxation of a bulk metal in the DFT code (1 atoms): 8 s on 8 vCPUs (AMD EPYC).", "PBEsol relaxation of a clean slab, 2 runs (64 atoms): 30 to 420 s each on 16 vCPUs (AMD EPYC).", "PBEsol single point of a clean slab, with the search for lower states, in the DFT code (64 atoms): 391 s on 16 vCPUs (AMD EPYC).", "PBEsol states of a free atom in the DFT code (1 atoms): 28 s on 8 vCPUs (AMD EPYC).", "PBEsol points that settle a minimum, and its search for lower states, in the DFT code (65 atoms): 1,034 s on 16 vCPUs (Intel Xeon).", "PBEsol points that settle a saddle, and its search for lower states, in the DFT code (65 atoms): 1,482 s on 16 vCPUs (Intel Xeon).", "RPBE relaxation of a bulk metal in the DFT code (1 atoms): 9 s on 8 vCPUs (AMD EPYC).", "RPBE relaxation of a clean slab, 2 runs (64 atoms): 38 to 529 s each on 16 vCPUs (AMD EPYC).", "RPBE single point of a clean slab, with the search for lower states, in the DFT code (64 atoms): 413 s on 16 vCPUs (AMD EPYC).", "RPBE states of a free atom in the DFT code (1 atoms): 17 s on 8 vCPUs (AMD EPYC).", "RPBE points that settle a minimum, and its search for lower states, in the DFT code (65 atoms): 1,421 s on 16 vCPUs (Intel Xeon).", "RPBE points that settle a saddle, and its search for lower states, in the DFT code (65 atoms): 895 s on 16 vCPUs (Intel Xeon)."]}